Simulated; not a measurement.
{"formula": "Ba3WO6", "space_group": "P-1", "property": "elastic stiffness", "method": {"name": "r²SCAN, from the stresses under strains of about 1% with the atoms relaxed, at 0 K", "program": "dft", "known_error": "In our tests of r²SCAN on semiconductors and insulators without moments, the bulk modulus was typically 6% from the measured one (167 crystals), and the shear modulus 4%, mostly too high (57)."}, "notes": ["The constants are the independent ones, in Voigt's notation, with x along a and y in the plane of a and b.", "The first three moduli are a polycrystal's, as Hill's means of Reuss's and Voigt's bounds, and they give the sound speeds and the Debye temperature. The hydrostatic bulk modulus is a single crystal's, in the limit of zero pressure. The minimum conductivity is Cahill's estimate of what vibrations alone would carry in the same solid fully disordered, at high temperature, and isn't the crystal's.", "An elastically stable crystal can still have unstable vibrations.", "The values leave out spin–orbit coupling.", "The remaining notes are on the crystal's structure and ground state.", "In a wide-gap oxide of Ti, V, Nb, Ta, Mo or W, the gap in r²SCAN is typically 0 to 15% below the measured edge of absorption, by our tests."], "caution": "Some of these results are doubtful; see the notes after them.", "values": {"bulk_modulus_GPa": 84.1, "shear_modulus_GPa": 27.1, "young_modulus_GPa": 73.4, "poisson_ratio": 0.35, "elastically_stable": true, "elastic_constants_GPa": {"C11": 133, "C12": 62.5, "C13": 75.9, "C22": 109, "C23": 55.8, "C33": 148, "C44": 12.7, "C55": 39.5, "C66": 42.4, "C14": 5.5, "C15": -10.1, "C16": -5.0, "C24": -5.7, "C25": -7.6, "C26": 12.5, "C34": -3.7, "C35": 5.1, "C36": 10.4, "C45": 1.3, "C46": -8.5, "C56": 5.3}, "density_g_per_cm3": 6.61, "hydrostatic_bulk_modulus_GPa": 81.6, "bulk_modulus_bounds_GPa": [81.6, 86.6], "shear_modulus_bounds_GPa": [22.2, 32.0], "universal_anisotropy_index": 2.3, "bulk_over_shear_modulus": 3.1, "young_moduli_along_x_y_z_GPa": [71.0, 69.9, 93.2], "linear_compressibilities_along_x_y_z_per_TPa": [2.78, 6.45, 3.02], "longitudinal_sound_speed_km_per_s": 4.27, "transverse_sound_speed_km_per_s": 2.03, "mean_sound_speed_km_per_s": 2.28, "debye_temperature_K": 262, "minimum_lattice_thermal_conductivity_W_per_m_K": 0.69}, "structure": {"cell": {"a": 6.063, "b": 6.541, "c": 8.785, "alpha": 86.46, "beta": 90.06, "gamma": 89.73}, "sites": [["Ba", "2i", 0.2462, 0.2945, 0.2423], ["Ba", "2i", 0.2461, 0.7775, 0.4989], ["Ba", "2i", 0.2488, 0.8219, 0.0348], ["W", "2i", 0.2542, 0.2224, 0.7358], ["O", "2i", 0.0043, 0.0321, 0.729], ["O", "2i", 0.0692, 0.4481, 0.686], ["O", "2i", 0.1975, 0.2331, 0.9531], ["O", "2i", 0.3076, 0.1777, 0.5255], ["O", "2i", 0.4428, 0.9771, 0.7911], ["O", "2i", 0.4831, 0.6198, 0.257]], "relaxed_in": "r²SCAN", "starting_structure": "a calculated one from the Alexandria database"}, "ground_state": {"method": "r²SCAN", "program": "dft", "energy_above_hull_meV_per_atom": 37, "magnetic_order": "none"}, "notes_on_the_results": {"notes": ["The crystal is so anisotropic that its polycrystal's shear modulus, and what follows from that, is only a rough guide.", "The remaining notes are on the crystal's structure and ground state.", "The crystal lies 37 meV per atom above another structure of this formula, one built by analogy with a form of Sr₃WO₆, in space group P1."]}, "run_times": {"this_property": ["r²SCAN relaxation in a fixed cell for the elastic constants, 13 runs (20 atoms, 60 k-points): from 21 s (5 steps) to 30 s (6 steps) on 16 vCPUs (AMD EPYC), summing to 5.7 min."]}}